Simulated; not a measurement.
{"formula": "LiZnNbO4", "space_group": "P4_322", "property": "the electronic and static permittivities, Born charges and optical vibrations at Γ", "method": {"name": "the dielectric response, starting from the crystal as relaxed in B3LYP", "program": "our DFT code", "run_in": "B3LYP", "by_quantity": ["birefringence: B3LYP, of the electrons alone, at long wavelengths; in size", "refractive index: B3LYP, of the electrons alone, at long wavelengths"], "in_general": "Perturbation theory gives the electronic permittivity and, except in most magnets, the Born charges. Where it can't take the ground state's functional, another stands in. Harmonic vibrations give the ions' part. Against measurements, r²SCAN's electronic permittivity was typically 5% off (HSE06's 2%), at worst 31% high or 66% low, and the top frequency 3%. Across 120 crystals, r²SCAN's static permittivity was typically 4% off below 20, and 21% above. Our DFT code gives the electrons' response and force constants. A repeat uses VASP. Our own scripts take slopes where runs give only forces or Berry phases, impose symmetry and sum rules, find the modes, and apply Gonze and Lee's formulas.", "caveats": ["Our DFT code calculated the response to a field and the vibrations at Γ by perturbation theory in B3LYP, for the relaxed crystal. The force constants come from a coarser k-mesh than usual, and are corrected by the change that r²SCAN shows between the two. The field's k-mesh was a little too coarse. So the response is corrected by two thirds of the change that r²SCAN shows from that mesh to a converged one, since HSE06's electronic permittivity changed by about that share in our tests.", "Those differ slightly, which adds to the error of any difference between the runs, and can by itself fail a check."]}, "structure": {"cell": {"a": 6.128, "c": 8.464}, "sites": [["Li", "4a", 0, 0.2114, 0], ["Zn", "4c", 0.2584, 0.2584, 0.625], ["Nb", "4b", 0.5, 0.215, 0], ["O", "8d", 0.0198, 0.2653, 0.2541], ["O", "8d", 0.2677, 0.4836, 0.0185]], "relaxed_in": "B3LYP", "starting_structure": "a measured one from the Crystallography Open Database"}, "values": {"electronic_permittivity": 3.93, "static_permittivity": 18.0, "refractive_index": 1.982, "birefringence": 0.043, "lowest_optical_vibration_at_Γ_in_cm⁻¹": 77, "highest_vibration_at_Γ_without_the_longitudinal_shift_in_cm⁻¹": 812, "highest_vibration_at_Γ_with_the_longitudinal_shift_in_cm⁻¹": 838}, "notes_on_the_results": {"notes": ["Our DFT code calculated the response to a field and the vibrations at Γ by perturbation theory in B3LYP, for the relaxed crystal. The force constants come from a coarser k-mesh than usual, and are corrected by the change that r²SCAN shows between the two. The field's k-mesh was a little too coarse. So the response is corrected by two thirds of the change that r²SCAN shows from that mesh to a converged one, since HSE06's electronic permittivity changed by about that share in our tests. Uncorrected, its mean is 3.88.", "Electronic permittivity ε∞, with the ions held: 3.87 in the plane of a and b and 4.04 along c, with a mean of 3.93. Well below the gap and above the vibrations, the mean gives a refractive index of 1.982, and the birefringence is 0.043, with the higher index for a field along c.", "Born charges in e, as means over directions: Li +1.09 (principal values +0.85, +0.92 and +1.51), Zn +2.48 (principal values +2.20, +2.47 and +2.77), Nb +5.62 (principal values +4.92, +5.50 and +6.45), O1 −2.18 (principal values −3.69, −1.59 and −1.26), O2 −2.42 (principal values −3.52, −2.48 and −1.26).", "Static permittivity, with the ions free and the cell held: 14.9 in the plane of a and b and 24.3 along c, with a mean of 18.0. Of the 14.1 that the ions add to the mean, 1.89 comes from the vibration at 189 cm⁻¹ (kinetic energy 56% O and 37% Zn) and 1.79 from that at 226 cm⁻¹ (45% O, 30% Zn and 17% Nb). The lowest vibration that adds 0.1 or more is at 77 cm⁻¹ (56% Nb, 21% O and 16% Li), and adds 1.05. The polar vibrations' mean frequency, weighted by what each adds and taken over inverse squares, is 177 cm⁻¹.", "Optical vibrations at Γ, without the longitudinal shift, run from 77 to 812 cm⁻¹, and number 81. The lowest one's kinetic energy is 56% Nb, 21% O and 16% Li, and the highest one's 94% O. With the field that a long polar wave brings, the highest frequency in any direction is 838 cm⁻¹, and that vibration's kinetic energy is 86% O."]}, "run_times": {"this_calculation": ["Our DFT code, B3LYP DFPT Γ-point phonons with their ground state (28 atoms, 18 k-points): 22 min on 16 vCPUs (AMD EPYC).", "Our DFT code, r²SCAN DFPT Γ-point phonons with their ground state, 2 runs (28 atoms): 46 s (18 k-points) and 47 s (36 k-points) on 16 vCPUs.", "Our DFT code, B3LYP single point (28 atoms, 8 k-points): 13 s on 16 vCPUs (AMD EPYC).", "Our DFT code, B3LYP DFPT permittivity and Born charges with their ground state (28 atoms, 8 k-points): 2.2 min on 16 vCPUs (AMD EPYC).", "Our DFT code, r²SCAN DFPT permittivity and Born charges with their ground state (28 atoms, 8 k-points): 62 s on 4 vCPUs (AMD EPYC).", "Our DFT code, r²SCAN DFPT permittivity and Born charges with their ground state (28 atoms, 36 k-points, further k-points of its own for the field's response): 12 s on 16 vCPUs (AMD EPYC).", "Together these used 7.0 vCPU-hours."]}}